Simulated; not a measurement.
{"fragment": "CH2NH", "formula": "CH3N", "face": "CoSi₂(111)", "about": "Part of a network of reactions for the thermal atomic layer deposition of CoSi2 on itself. The slab was cut from the crystal at rev-vdW-DF2's lattice (a = 5.349 Å), and is 10.7 Å thick, with its lowest 50% of atoms held and Si outermost. In rev-vdW-DF2 it had the lowest surface energy of 18 endings of 9 low-index faces that aren't polar, each in its smallest cell, at chemical potentials midway between those of the film's equilibria with its two neighbouring solids. In rev-vdW-DF2's tests of this slab with Cl, CO and an adatom, a finer k-mesh than the energies' moved an energy of adsorption by up to 0.02 eV (1.6%), a wider cell (where the site was the same) by 0.01 eV (1.2%), and more held layers by 0.09 eV (7.5%), where the percentages are of those energies' mean size.", "method": "Plane-wave PAW DFT. rev-vdW-DF2 made the structures and vibrations, from starts that learned potentials proposed, and r²SCAN+rVV10, optB88-vdW and RPBE are single points on those structures. optB88-vdW is close kin to rev-vdW-DF2, so their agreement shows little, and RPBE has no dispersion, so it binds large fragments too weakly. A star marks what is adsorbed. Each fragment is alone in its cell on a clean face, where a film that grows is crowded and rough. Energies are electronic, with no zero-point energy unless they say so. The slab is Co36Si72, with its lowest 54 atoms held, in a cell of 1.12 nm² by 25 Å, with a dipole correction. Its k-mesh is 2×2 shifted for structures and 3×3 shifted for energies, which are extrapolated from a Gaussian smearing of 0.2 eV. Each energy had a search for lower electronic states. rev-vdW-DF2's also tested for a magnet, and the other methods have spin only where it found one. Free molecules and solids were relaxed in rev-vdW-DF2 too, in cells and meshes of their own, and each method has one cutoff for them and the slab. Atoms count as bonded within 1.22 times the sum of their covalent radii plus 0.1 Å, and hollows of different stacking aren't told apart. Wavenumbers are with the slab held still, so by the reduced mass the stretch of a bond to one of its atoms is too low, by up to about half where that atom is much the lighter.", "search": "The learned potential PET-MAD relaxed 40 starts, which were made by docking it at random sites. It then tried 16 changes to the lowest. Another learned potential relaxed 96 more starts. DFT relaxed 2 of the proposed structures.", "known_errors": ["Against 9 binding energies of H, O and small molecules on Ru, Rh and Ir, derived from measurements, the mean absolute error was 0.33 eV (29% of the mean size) in rev-vdW-DF2, 0.49 (43%) in r²SCAN+rVV10, 0.33 (29%) in optB88-vdW and 0.29 (25%) in RPBE. In rev-vdW-DF2, all of them were too strong. RPBE's error is mostly that of NH₃ and two alkanes, which it binds too weakly or not at all. In rev-vdW-DF2, 7 differences between them of over 0.2 eV (0.61 on average) were 25% off, and 100% had the right sign. So rev-vdW-DF2 missed our pass mark (0.2 eV and 25%, with differences under 50% off and 85% right in sign). Trends between faces are barely tested. No measured case had a halogen, a precursor or a large ligand, or was on Mo or a compound.", "A random 75 early fragments were searched again, about three times as hard and from another seed. In rev-vdW-DF2 that found a state over 0.1 eV lower (3% of a mean formation energy) in 6 of them, by at most 0.8 eV. The larger ones among them had had about 50 to 65 starts on PET-MAD, where later ones have 112."], "first_starts_that_became_something_else_on_PET-MAD": {"CHNH* + H*": 2}, "adsorption_energy_eV": {"reaction": "CH2NH(g) → CH2NH*", "rev-vdW-DF2": -1.62, "r²SCAN+rVV10": -1.9, "optB88-vdW": -1.58, "RPBE": -0.89, "range": "1.01 eV, 67% of their mean size (0.32 eV without RPBE)", "signs": "agree"}, "formation_energy_eV": {"reaction": "CH4(g) + NH3(g) → CH2NH* + 2 H2(g)", "rev-vdW-DF2": 0.78, "r²SCAN+rVV10": 0.78, "optB88-vdW": 0.76, "RPBE": 1.57, "range": "0.81 eV, 83% of their mean size (0.02 eV without RPBE)", "signs": "agree"}, "desorption": {"about": "Whole, by detailed balance with an ideal gas, assuming that every collision sticks with no barrier, on 15 sites a nm². It may react sooner. The adsorbate's atoms vibrate harmonically on a rigid slab, with imaginary modes and those under 50 cm⁻¹ raised to that, which understates the entropy of what is loosely bound.", "°C": [200, 300, 400], "rev-vdW-DF2_zero_point_change_on_adsorbing_eV": 0.09, "free_energy_of_adsorption_at_10_Pa_eV": {"rev-vdW-DF2": [-0.25, 0.02, 0.3], "r²SCAN+rVV10": [-0.53, -0.25, 0.02], "optB88-vdW": [-0.21, 0.07, 0.34], "RPBE": [0.49, 0.76, 1.03]}, "log10_rate_constant_per_s": {"rev-vdW-DF2": [1.5, 4.3, 6.3], "r²SCAN+rVV10": [-1.5, 1.9, 4.2], "optB88-vdW": [2.0, 4.7, 6.6], "RPBE": [9.4, 10.8, 11.8], "range": [10.9, 8.9, 7.6], "range_without_RPBE": [3.5, 2.8, 2.4]}}, "in_rev-vdW-DF2": {"bonded": "C to 1 Si; N to 1 Co and 1 Si", "bonds_to_the_slab_Å": {"C1–Si(s)": [1.98], "N4–Si(s)": [1.83], "N4–Co(s)": [2.02]}, "own_bonds_Å": {"C1–H2": 1.1, "C1–H3": 1.1, "C1–N4": 1.49, "N4–H5": 1.03}, "bader_charge_e": -1.16, "bader_charges_e": {"C1": -0.26, "H2": 0.03, "H3": 0.04, "N4": -1.34, "H5": 0.37}, "work_function_eV": {"clean": 5.15, "with_it": 4.59}, "d_band_centre_of_the_bonded_atoms_when_clean_eV": -1.26, "largest_move_of_a_slab_atom_Å": 0.14, "wavenumbers_cm-1": "152 263 360 467 523 668 736 939 1115 1151 1285 1390 2930 2998 3349", "poses_and_their_eV_above_it_on_the_structures_mesh": [["C to 1 Si; N to 1 Co and 1 Si", 0.0], ["C to 1 Co and 1 Si; N to 1 Co and 1 Si", 0.09]], "structure_Å": "C1 0.00 0.00 1.69; H2 0.42 0.67 2.45; H3 -0.15 -1.00 2.13; N4 -1.28 0.58 1.19; H5 -1.62 1.35 1.78; Si(s) 1.19 -0.13 0.10; Co(s) -0.70 1.13 -0.67; Si(s) -2.57 -0.15 0.12"}, "run_times": ["a search for a fragment's poses with the learned potential PET-MAD (113 atoms): 260 s on 16 vCPUs (AMD EPYC).", "relaxations with a learned potential, and not DFT (113 atoms): 6 s on one shared H100.", "rev-vdW-DF2 relaxation of a slab, 3 runs (108 to 113 atoms): 32 to 122 s each on 16 vCPUs (AMD EPYC).", "rev-vdW-DF2 single point on a slab, with a search for lower electronic states, 4 runs (108 to 113 atoms): 21 to 346 s each on 16 vCPUs (AMD EPYC).", "r²SCAN+rVV10 single point on a slab, with a search for lower electronic states, 2 runs (108 to 113 atoms): 135 to 224 s each on 16 vCPUs (AMD EPYC).", "optB88-vdW single point on a slab, with a search for lower electronic states, 2 runs (108 to 113 atoms): 38 to 90 s each on 16 vCPUs (AMD EPYC).", "RPBE single point on a slab, with a search for lower electronic states, 2 runs (108 to 113 atoms): 31 to 53 s each on 16 vCPUs (AMD EPYC).", "rev-vdW-DF2 force constants of an adsorbate by finite differences in the DFT code (113 atoms): 627 s on 16 vCPUs (AMD EPYC)."]}